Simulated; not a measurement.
{"series": "O₂ molecules in amorphous In–Ga–Zn oxides in which Zn is 1/4 of the cations", "what_changes": "how much of the rest is Ga, in place of In, and the rate of cooling where the members' names differ in it", "about": "These values are gathered from the members' own records, and the series may have further members that aren't given here. A pair of members is compared in the methods that have both. The methods disagree on it if two put it in opposite orders, each by more than any stated margin, and it's otherwise too close to tell if one is within that margin. Signs are counted likewise. A percentage is null where the mean size is within the margin. Agreement between methods doesn't show that they're right.", "quantities": [{"quantity": "the mean over sites of the barrier of the lowest hop found at charge 0 (O₂ moves to another place), in eV", "methods_and_checks": ["Plane-wave PAW DFT in our DFT code, in periodic amorphous cells of about 72 metal atoms that a learned potential quenched and r²SCAN relaxed. r²SCAN found the structures, and the hybrids are single points there. DD-PBE0 has 1/ε∞ of exact exchange, and HISS is a double range-separated hybrid. Each site is an O that was chosen beside its cell's widest void. \"HSE06, relaxed\" is no single point, but has each structure converged again in HSE06. At each charge DFT relaxed starting structures about the site. Where a first round of those gave a form of the wanted sort, with an even number of electrons, a learned potential proposed more. The lowest form of that sort was taken, which needn't be the lowest in the cell. Where hops were searched, it then settled, step by step, into any lower minimum that it reaches with its charge kept, either over less than 0.2 eV or, if that minimum is no hop away, by a way no higher than its lowest hop. The film wasn't annealed about it. The two added O stay bonded: as a molecule at 0, a superoxide at −1 and a peroxide at −2. Unlike other even forms, the molecule was relaxed with spin, as a triplet, and has to keep at least 1.4 of its spin of 2 on its own atoms. Two separate added O may lie lower, and so may the charge −4, as two oxide ions. The first starts lay within about 3.5 Å of the chosen O, and were followed wherever they relaxed to. No dispersion correction was added, which would lower a molecule's energy in the film. Its turning and rattling are treated as harmonic vibrations, which is crude in a wide void. A hop moves the defect by over 1.5 Å, or changes which anions are bonded to each other. It keeps its charge all the way, and in r²SCAN has a barrier back of at least 0.15 eV. Ways on which the charge leaves for a band weren't aimed at, and don't count. A hop may only cross the void that it's in, and leaving that can take several times as much, so the lowest doesn't show how mobile it is. It starts beside its cell's widest void, so the barriers to leaving that are probably higher than those between narrower places. Only the triplet's moves to other voids were aimed at, and at most sites only to those in which the molecule has at least 1.6 of its spin. That shuts out narrow voids, and any where it shares its spin with the film's O. A way counts if it keeps 1.4 at every minimum, though it may have less at a saddle. Splitting, or bonding to the film's O as a singlet, may be easier. A hop's barrier is r²SCAN's highest saddle over the start, with no zero-point energy or correction for images. Where it has several, those within 0.1 eV of that one were tested too, and some lower ones, as where its prefactor is large. Its rate adds the waiting time over any of them that lengthens the wait by a quarter or more in some method. An untested one may still be the slowest. A rate is along that one way, and counts no time in any minimum but the start. A hop's end may fall further. A single hop may be undone, so these aren't the activation energies of diffusion. A hop is a site's lowest of its sort in r²SCAN, even where the defect would sooner ionise. A site has no value where none of that sort was converged, and may have none where its search suggests a lower one, so those that have one needn't be typical. Nor has it one in a method in which the hop is shallow, with a filled level at its start or a counted saddle over the conduction edge or within 0.3 eV of it. Of a site's hops that end with the same sort of bonds among anions, only the lowest counts, and none does where a lower way was left unjoined. Two sites that lead to one form and hop count once. The methods share their sites, so they can agree on a difference that is only the sites' scatter. At 14 sites of seven such defects in two compositions, r²SCAN's search was repeated with about twice the starts and paths. Two, of F and Cl in an O's place, found lower starts and hadn't ended. Of the others' 14 lowest barriers, eight stayed within 0.05 eV, and six fell, by 3 to 23%, so a lower hop is often missed. Converged again in cells four times as large, in r²SCAN at the lower cutoff, 13 barriers moved by 0.06 eV (root mean square; 4% of their mean), and one of them by about 20%. Another, which moves 26 atoms, didn't converge there. At the same structures, 94 r²SCAN barriers, none of them O₂'s, differed in VASP by 0.05 eV (root mean square; 4% of their mean), and the oxide ion's by 9%. Against the RPA at the same structures, 131 barriers of F, Cl, N₂ and the oxide ion differed by 8% in r²SCAN, 4% in HSE06, 5% in DD-PBE0 and 14% in HISS (root mean squares, over their mean of 1.3 eV). These defects' prefactors weren't tested, and nor was the harmonic approximation. We know of no measured barrier or rate that is surely this defect's, so these values are unchecked."], "members": [{"member": "In:Ga:Zn = 2:1:1, cooled at 10 K/ps", "note": "Over 5 of 8 sites, with a standard error of about 0.37. Those that have it needn't be typical. At 5 of them, in some method and with electrons at the conduction edge, the defect may sooner change its charge.", "r²SCAN": 1.05, "HSE06": 1.08, "DD-PBE0": 1.08, "HISS": 1.11, "HSE06, relaxed": 1.06}, {"member": "In:Ga:Zn = 1:2:1, cooled at 10 K/ps", "note": "Over 7 of 8 sites, with a standard error of about 0.34. At 7 of them, in some method and with electrons at the conduction edge, the defect may sooner change its charge.", "r²SCAN": 1.92, "HSE06": 2.05, "DD-PBE0": 2.06, "HISS": 2.13, "HSE06, relaxed": 2.04}], "agreement": {"margin": 0.52, "all methods": {"on_each_member's_sign": {"agree": 2, "disagree": 0}, "on_each_pair's_order": {"agree": 1, "disagree": 0}}, "HSE06 against r²SCAN": {"on_each_member's_sign": {"agree": 2, "disagree": 0}, "on_each_pair's_order": {"agree": 1, "disagree": 0}, "mean_difference": 0.08, "mean_absolute_difference_as_percent_of_the_mean_size": 5.4, "mean_absolute_difference_in_changes_between_members_as_percent_of_their_mean_size": 11.5}, "DD-PBE0 against r²SCAN": {"on_each_member's_sign": {"agree": 2, "disagree": 0}, "on_each_pair's_order": {"agree": 1, "disagree": 0}, "mean_difference": 0.085, "mean_absolute_difference_as_percent_of_the_mean_size": 5.7, "mean_absolute_difference_in_changes_between_members_as_percent_of_their_mean_size": 12.6}, "HISS against r²SCAN": {"on_each_member's_sign": {"agree": 2, "disagree": 0}, "on_each_pair's_order": {"agree": 1, "disagree": 0}, "mean_difference": 0.135, "mean_absolute_difference_as_percent_of_the_mean_size": 9.1, "mean_absolute_difference_in_changes_between_members_as_percent_of_their_mean_size": 17.2}, "HSE06, relaxed against r²SCAN": {"on_each_member's_sign": {"agree": 2, "disagree": 0}, "on_each_pair's_order": {"agree": 1, "disagree": 0}, "mean_difference": 0.065, "mean_absolute_difference_as_percent_of_the_mean_size": 4.4, "mean_absolute_difference_in_changes_between_members_as_percent_of_their_mean_size": 12.6}}}, {"quantity": "the mean over sites of log10 of the rate per second of the lowest hop found at charge 0 (O₂ moves to another place), at 400 °C", "methods_and_checks": ["Plane-wave PAW DFT in our DFT code, in periodic amorphous cells of about 72 metal atoms that a learned potential quenched and r²SCAN relaxed. r²SCAN found the structures, and the hybrids are single points there. DD-PBE0 has 1/ε∞ of exact exchange, and HISS is a double range-separated hybrid. Each site is an O that was chosen beside its cell's widest void. \"HSE06, relaxed\" is no single point, but has each structure converged again in HSE06. At each charge DFT relaxed starting structures about the site. Where a first round of those gave a form of the wanted sort, with an even number of electrons, a learned potential proposed more. The lowest form of that sort was taken, which needn't be the lowest in the cell. Where hops were searched, it then settled, step by step, into any lower minimum that it reaches with its charge kept, either over less than 0.2 eV or, if that minimum is no hop away, by a way no higher than its lowest hop. The film wasn't annealed about it. The two added O stay bonded: as a molecule at 0, a superoxide at −1 and a peroxide at −2. Unlike other even forms, the molecule was relaxed with spin, as a triplet, and has to keep at least 1.4 of its spin of 2 on its own atoms. Two separate added O may lie lower, and so may the charge −4, as two oxide ions. The first starts lay within about 3.5 Å of the chosen O, and were followed wherever they relaxed to. No dispersion correction was added, which would lower a molecule's energy in the film. Its turning and rattling are treated as harmonic vibrations, which is crude in a wide void. A hop moves the defect by over 1.5 Å, or changes which anions are bonded to each other. It keeps its charge all the way, and in r²SCAN has a barrier back of at least 0.15 eV. Ways on which the charge leaves for a band weren't aimed at, and don't count. A hop may only cross the void that it's in, and leaving that can take several times as much, so the lowest doesn't show how mobile it is. It starts beside its cell's widest void, so the barriers to leaving that are probably higher than those between narrower places. Only the triplet's moves to other voids were aimed at, and at most sites only to those in which the molecule has at least 1.6 of its spin. That shuts out narrow voids, and any where it shares its spin with the film's O. A way counts if it keeps 1.4 at every minimum, though it may have less at a saddle. Splitting, or bonding to the film's O as a singlet, may be easier. A hop's barrier is r²SCAN's highest saddle over the start, with no zero-point energy or correction for images. Where it has several, those within 0.1 eV of that one were tested too, and some lower ones, as where its prefactor is large. Its rate adds the waiting time over any of them that lengthens the wait by a quarter or more in some method. An untested one may still be the slowest. A rate is along that one way, and counts no time in any minimum but the start. A hop's end may fall further. A single hop may be undone, so these aren't the activation energies of diffusion. A hop is a site's lowest of its sort in r²SCAN, even where the defect would sooner ionise. A site has no value where none of that sort was converged, and may have none where its search suggests a lower one, so those that have one needn't be typical. Nor has it one in a method in which the hop is shallow, with a filled level at its start or a counted saddle over the conduction edge or within 0.3 eV of it. Of a site's hops that end with the same sort of bonds among anions, only the lowest counts, and none does where a lower way was left unjoined. Rates are from harmonic transition-state theory with quantum modes and no thermal expansion, times Skodje and Truhlar's tunnelling factor for a parabolic barrier. A prefactor is one saddle's rate divided by exp(−barrier/kT), so it includes the zero-point energy, which the barrier leaves out. Every method's rate has r²SCAN's prefactor, in which any other mode within 15 cm⁻¹ of zero counts as 15. Two sites that lead to one form and hop count once. The methods share their sites, so they can agree on a difference that is only the sites' scatter. At 14 sites of seven such defects in two compositions, r²SCAN's search was repeated with about twice the starts and paths. Two, of F and Cl in an O's place, found lower starts and hadn't ended. Of the others' 14 lowest barriers, eight stayed within 0.05 eV, and six fell, by 3 to 23%, so a lower hop is often missed. Converged again in cells four times as large, in r²SCAN at the lower cutoff, 13 barriers moved by 0.06 eV (root mean square; 4% of their mean), and one of them by about 20%. Another, which moves 26 atoms, didn't converge there. At the same structures, 94 r²SCAN barriers, none of them O₂'s, differed in VASP by 0.05 eV (root mean square; 4% of their mean), and the oxide ion's by 9%. Against the RPA at the same structures, 131 barriers of F, Cl, N₂ and the oxide ion differed by 8% in r²SCAN, 4% in HSE06, 5% in DD-PBE0 and 14% in HISS (root mean squares, over their mean of 1.3 eV). These defects' prefactors weren't tested, and nor was the harmonic approximation. We know of no measured barrier or rate that is surely this defect's, so these values are unchecked."], "members": [{"member": "In:Ga:Zn = 2:1:1, cooled at 10 K/ps", "note": "Over 5 of 8 sites, with a standard error of about 2.98. Those that have it needn't be typical. At 5 of them, in some method and with electrons at the conduction edge, the defect may sooner change its charge.", "r²SCAN": 4.6, "HSE06": 4.4, "DD-PBE0": 4.4, "HISS": 4.2, "HSE06, relaxed": 4.6}, {"member": "In:Ga:Zn = 1:2:1, cooled at 10 K/ps", "note": "Over 6 of 8 sites, with a standard error of about 2.36. Those that have it needn't be typical. At 6 of them, in some method and with electrons at the conduction edge, the defect may sooner change its charge.", "r²SCAN": -0.3, "HSE06": -1.2, "DD-PBE0": -1.2, "HISS": -1.7, "HSE06, relaxed": -1.1}], "agreement": {"margin": 4.21, "all methods": {"on_each_member's_sign": {"agree": 0, "disagree": 0, "too_close_to_tell": 2}, "on_each_pair's_order": {"agree": 1, "disagree": 0}}, "HSE06 against r²SCAN": {"on_each_member's_sign": {"agree": 1, "disagree": 0, "too_close_to_tell": 1}, "on_each_pair's_order": {"agree": 1, "disagree": 0}, "mean_difference": -0.55, "mean_absolute_difference_as_percent_of_the_mean_size": null, "mean_absolute_difference_in_changes_between_members_as_percent_of_their_mean_size": 14.3}, "DD-PBE0 against r²SCAN": {"on_each_member's_sign": {"agree": 1, "disagree": 0, "too_close_to_tell": 1}, "on_each_pair's_order": {"agree": 1, "disagree": 0}, "mean_difference": -0.55, "mean_absolute_difference_as_percent_of_the_mean_size": null, "mean_absolute_difference_in_changes_between_members_as_percent_of_their_mean_size": 14.3}, "HISS against r²SCAN": {"on_each_member's_sign": {"agree": 0, "disagree": 0, "too_close_to_tell": 2}, "on_each_pair's_order": {"agree": 1, "disagree": 0}, "mean_difference": -0.9, "mean_absolute_difference_as_percent_of_the_mean_size": null, "mean_absolute_difference_in_changes_between_members_as_percent_of_their_mean_size": 20.4}, "HSE06, relaxed against r²SCAN": {"on_each_member's_sign": {"agree": 1, "disagree": 0, "too_close_to_tell": 1}, "on_each_pair's_order": {"agree": 1, "disagree": 0}, "mean_difference": -0.4, "mean_absolute_difference_as_percent_of_the_mean_size": null, "mean_absolute_difference_in_changes_between_members_as_percent_of_their_mean_size": 16.3}}}, {"quantity": "the mean over sites of the level (0/−2) from the conduction edge, in eV", "methods_and_checks": ["Plane-wave PAW DFT in our DFT code, in periodic amorphous cells of about 72 metal atoms that a learned potential quenched and r²SCAN relaxed. r²SCAN found the structures, and the hybrids are single points there. DD-PBE0 has 1/ε∞ of exact exchange, and HISS is a double range-separated hybrid. Each site is an O that was chosen beside its cell's widest void. \"HSE06, relaxed\" is no single point, but has each structure converged again in HSE06. At each charge DFT relaxed starting structures about the site. Where a first round of those gave a form of the wanted sort, with an even number of electrons, a learned potential proposed more. The lowest form of that sort was taken, which needn't be the lowest in the cell. Where hops were searched, it then settled, step by step, into any lower minimum that it reaches with its charge kept, either over less than 0.2 eV or, if that minimum is no hop away, by a way no higher than its lowest hop. The film wasn't annealed about it. The two added O stay bonded: as a molecule at 0, a superoxide at −1 and a peroxide at −2. Unlike other even forms, the molecule was relaxed with spin, as a triplet, and has to keep at least 1.4 of its spin of 2 on its own atoms. Two separate added O may lie lower, and so may the charge −4, as two oxide ions. The first starts lay within about 3.5 Å of the chosen O, and were followed wherever they relaxed to. No dispersion correction was added, which would lower a molecule's energy in the film. Its turning and rattling are treated as harmonic vibrations, which is crude in a wide void. A formation energy has the Fermi level at the same method's conduction edge, counts O from ½O₂ at rest, and has Kumagai and Oba's correction for a charge's images. A level (q/q′) is the Fermi level at which those charges' lowest forms tie. Unless they say otherwise, levels are counted from the same method's conduction edge in the perfect cell, with its atoms at rest, so a positive one is in the band. The valence edge is that cell's highest filled level, and a level under it means that the holes would rather be in the band. Two charges' forms may lie at different places, and what is calculated from both then includes the energy of that move. A site that has no such form, as one that traps nothing, has no value. Two sites that lead to one form count once. The methods share their sites, so they can agree on a difference that is only the sites' scatter. At 30 sites of ten such defects in three compositions, r²SCAN's search was repeated with up to twice the starts and other random shakes. Of their 55 forms, 51 kept their energy within 0.05 eV. The other four differed by 0.3 to 0.5 eV (20 to 35% of r²SCAN's mean gap), two each way, so a search can miss a lower form. In cells four times as large, relaxed again in r²SCAN at the lower cutoff and with no new search, 55 formation energies moved by 0.13 eV, and 39 levels by 0.12 (root mean squares; both about 9% of that gap). Those of charged added O, of two holes and of two trapped electrons moved by up to 0.5. At the same structures, 16 r²SCAN levels differed in VASP by 0.04 eV, and 47 formation energies by 0.08 (root mean squares; 3 and 6% of that gap). From each method's conduction edge, 27 two-electron levels of added O, and of N, F or Cl in an O's place, lay on average 0.60 eV higher in r²SCAN than in the RPA with G₀W₀'s edge, and 0.42 higher in HSE06 (20 and 14% of G₀W₀'s gap). DD-PBE0's and HISS's differed from the RPA's by 2 and 4% of it (root mean squares). No energy or level of this defect in an amorphous film was compared with a measurement, so those and their trends with composition are unchecked. We found no sound measured energy of a peroxide of In, Ga or Zn. In crystals, the enthalpies of making Li₂O₂, SrO₂ and BaO₂ from their metals' oxides and O₂ were compared with measured ones, at 298 K and with r²SCAN's harmonic modes. HSE06's were too high by 0.29 eV for each added O (a root mean square; 49% of their size), which misses our bar of 0.2 eV, DD-PBE0's by 49%, HISS's by 41% and r²SCAN's by 27%. HSE06's changes between metals were off by 17% of the measured changes, within our bar of 50%. HSE06's gap of amorphous InGaZnO₄ is 21% under measured ones, and DD-PBE0's and HISS's are 8 to 9% over."], "members": [{"member": "In:Ga:Zn = 2:1:1, cooled at 10 K/ps", "note": "Over 8 of 8 sites, with a standard error of about 0.10. Hops were searched at 8 sites, which lets a form settle lower.", "r²SCAN": -0.35, "HSE06": -0.49, "DD-PBE0": -0.86, "HISS": -0.9, "HSE06, relaxed": -0.53}, {"member": "In:Ga:Zn = 1:2:1, cooled at 10 K/ps", "note": "Over 8 of 8 sites, with a standard error of about 0.07. Hops were searched at 8 sites, which lets a form settle lower.", "r²SCAN": -0.45, "HSE06": -0.66, "DD-PBE0": -1.1, "HISS": -1.09, "HSE06, relaxed": -0.69}], "agreement": {"margin": 0.14, "all methods": {"on_each_member's_sign": {"agree": 2, "disagree": 0}, "on_each_pair's_order": {"agree": 0, "disagree": 0, "too_close_to_tell": 1}}, "HSE06 against r²SCAN": {"on_each_member's_sign": {"agree": 2, "disagree": 0}, "on_each_pair's_order": {"agree": 0, "disagree": 0, "too_close_to_tell": 1}, "mean_difference": -0.175, "mean_absolute_difference_as_percent_of_the_mean_size": 43.8, "mean_absolute_difference_in_changes_between_members_as_percent_of_their_mean_size": null}, "DD-PBE0 against r²SCAN": {"on_each_member's_sign": {"agree": 2, "disagree": 0}, "on_each_pair's_order": {"agree": 0, "disagree": 0, "too_close_to_tell": 1}, "mean_difference": -0.58, "mean_absolute_difference_as_percent_of_the_mean_size": 145.0, "mean_absolute_difference_in_changes_between_members_as_percent_of_their_mean_size": null}, "HISS against r²SCAN": {"on_each_member's_sign": {"agree": 2, "disagree": 0}, "on_each_pair's_order": {"agree": 0, "disagree": 0, "too_close_to_tell": 1}, "mean_difference": -0.595, "mean_absolute_difference_as_percent_of_the_mean_size": 148.8, "mean_absolute_difference_in_changes_between_members_as_percent_of_their_mean_size": null}, "HSE06, relaxed against r²SCAN": {"on_each_member's_sign": {"agree": 2, "disagree": 0}, "on_each_pair's_order": {"agree": 0, "disagree": 0, "too_close_to_tell": 1}, "mean_difference": -0.21, "mean_absolute_difference_as_percent_of_the_mean_size": 52.5, "mean_absolute_difference_in_changes_between_members_as_percent_of_their_mean_size": null}}}, {"quantity": "the mean over sites of the level (0/−1) from the conduction edge, in eV", "methods_and_checks": ["Plane-wave PAW DFT in our DFT code, in periodic amorphous cells of about 72 metal atoms that a learned potential quenched and r²SCAN relaxed. r²SCAN found the structures, and the hybrids are single points there. DD-PBE0 has 1/ε∞ of exact exchange, and HISS is a double range-separated hybrid. Each site is an O that was chosen beside its cell's widest void. \"HSE06, relaxed\" is no single point, but has each structure converged again in HSE06. At each charge DFT relaxed starting structures about the site. Where a first round of those gave a form of the wanted sort, with an even number of electrons, a learned potential proposed more. The lowest form of that sort was taken, which needn't be the lowest in the cell. Where hops were searched, it then settled, step by step, into any lower minimum that it reaches with its charge kept, either over less than 0.2 eV or, if that minimum is no hop away, by a way no higher than its lowest hop. The film wasn't annealed about it. The two added O stay bonded: as a molecule at 0, a superoxide at −1 and a peroxide at −2. Unlike other even forms, the molecule was relaxed with spin, as a triplet, and has to keep at least 1.4 of its spin of 2 on its own atoms. Two separate added O may lie lower, and so may the charge −4, as two oxide ions. The first starts lay within about 3.5 Å of the chosen O, and were followed wherever they relaxed to. No dispersion correction was added, which would lower a molecule's energy in the film. Its turning and rattling are treated as harmonic vibrations, which is crude in a wide void. A formation energy has the Fermi level at the same method's conduction edge, counts O from ½O₂ at rest, and has Kumagai and Oba's correction for a charge's images. A level (q/q′) is the Fermi level at which those charges' lowest forms tie. Unless they say otherwise, levels are counted from the same method's conduction edge in the perfect cell, with its atoms at rest, so a positive one is in the band. The valence edge is that cell's highest filled level, and a level under it means that the holes would rather be in the band. Two charges' forms may lie at different places, and what is calculated from both then includes the energy of that move. A site that has no such form, as one that traps nothing, has no value. Two sites that lead to one form count once. The methods share their sites, so they can agree on a difference that is only the sites' scatter. At 30 sites of ten such defects in three compositions, r²SCAN's search was repeated with up to twice the starts and other random shakes. Of their 55 forms, 51 kept their energy within 0.05 eV. The other four differed by 0.3 to 0.5 eV (20 to 35% of r²SCAN's mean gap), two each way, so a search can miss a lower form. In cells four times as large, relaxed again in r²SCAN at the lower cutoff and with no new search, 55 formation energies moved by 0.13 eV, and 39 levels by 0.12 (root mean squares; both about 9% of that gap). Those of charged added O, of two holes and of two trapped electrons moved by up to 0.5. At the same structures, 16 r²SCAN levels differed in VASP by 0.04 eV, and 47 formation energies by 0.08 (root mean squares; 3 and 6% of that gap). From each method's conduction edge, 27 two-electron levels of added O, and of N, F or Cl in an O's place, lay on average 0.60 eV higher in r²SCAN than in the RPA with G₀W₀'s edge, and 0.42 higher in HSE06 (20 and 14% of G₀W₀'s gap). DD-PBE0's and HISS's differed from the RPA's by 2 and 4% of it (root mean squares). No energy or level of this defect in an amorphous film was compared with a measurement, so those and their trends with composition are unchecked. We found no sound measured energy of a peroxide of In, Ga or Zn. In crystals, the enthalpies of making Li₂O₂, SrO₂ and BaO₂ from their metals' oxides and O₂ were compared with measured ones, at 298 K and with r²SCAN's harmonic modes. HSE06's were too high by 0.29 eV for each added O (a root mean square; 49% of their size), which misses our bar of 0.2 eV, DD-PBE0's by 49%, HISS's by 41% and r²SCAN's by 27%. HSE06's changes between metals were off by 17% of the measured changes, within our bar of 50%. HSE06's gap of amorphous InGaZnO₄ is 21% under measured ones, and DD-PBE0's and HISS's are 8 to 9% over."], "members": [{"member": "In:Ga:Zn = 2:1:1, cooled at 10 K/ps", "note": "Over 8 of 8 sites, with a standard error of about 0.11. Hops were searched at 8 sites, which lets a form settle lower.", "r²SCAN": -0.37, "HSE06": -0.56, "DD-PBE0": -0.93, "HISS": -1.0, "HSE06, relaxed": -0.59}, {"member": "In:Ga:Zn = 1:2:1, cooled at 10 K/ps", "note": "Over 8 of 8 sites, with a standard error of about 0.10. Hops were searched at 8 sites, which lets a form settle lower.", "r²SCAN": -0.61, "HSE06": -0.84, "DD-PBE0": -1.29, "HISS": -1.26, "HSE06, relaxed": -0.87}], "agreement": {"margin": 0.15, "all methods": {"on_each_member's_sign": {"agree": 2, "disagree": 0}, "on_each_pair's_order": {"agree": 1, "disagree": 0}}, "HSE06 against r²SCAN": {"on_each_member's_sign": {"agree": 2, "disagree": 0}, "on_each_pair's_order": {"agree": 1, "disagree": 0}, "mean_difference": -0.21, "mean_absolute_difference_as_percent_of_the_mean_size": 42.9, "mean_absolute_difference_in_changes_between_members_as_percent_of_their_mean_size": 16.7}, "DD-PBE0 against r²SCAN": {"on_each_member's_sign": {"agree": 2, "disagree": 0}, "on_each_pair's_order": {"agree": 1, "disagree": 0}, "mean_difference": -0.62, "mean_absolute_difference_as_percent_of_the_mean_size": 126.5, "mean_absolute_difference_in_changes_between_members_as_percent_of_their_mean_size": 50.0}, "HISS against r²SCAN": {"on_each_member's_sign": {"agree": 2, "disagree": 0}, "on_each_pair's_order": {"agree": 1, "disagree": 0}, "mean_difference": -0.64, "mean_absolute_difference_as_percent_of_the_mean_size": 130.6, "mean_absolute_difference_in_changes_between_members_as_percent_of_their_mean_size": 8.3}, "HSE06, relaxed against r²SCAN": {"on_each_member's_sign": {"agree": 2, "disagree": 0}, "on_each_pair's_order": {"agree": 1, "disagree": 0}, "mean_difference": -0.24, "mean_absolute_difference_as_percent_of_the_mean_size": 49.0, "mean_absolute_difference_in_changes_between_members_as_percent_of_their_mean_size": 16.7}}}, {"quantity": "the mean over sites of the level (−1/−2) from the conduction edge, in eV", "methods_and_checks": ["Plane-wave PAW DFT in our DFT code, in periodic amorphous cells of about 72 metal atoms that a learned potential quenched and r²SCAN relaxed. r²SCAN found the structures, and the hybrids are single points there. DD-PBE0 has 1/ε∞ of exact exchange, and HISS is a double range-separated hybrid. Each site is an O that was chosen beside its cell's widest void. \"HSE06, relaxed\" is no single point, but has each structure converged again in HSE06. At each charge DFT relaxed starting structures about the site. Where a first round of those gave a form of the wanted sort, with an even number of electrons, a learned potential proposed more. The lowest form of that sort was taken, which needn't be the lowest in the cell. Where hops were searched, it then settled, step by step, into any lower minimum that it reaches with its charge kept, either over less than 0.2 eV or, if that minimum is no hop away, by a way no higher than its lowest hop. The film wasn't annealed about it. The two added O stay bonded: as a molecule at 0, a superoxide at −1 and a peroxide at −2. Unlike other even forms, the molecule was relaxed with spin, as a triplet, and has to keep at least 1.4 of its spin of 2 on its own atoms. Two separate added O may lie lower, and so may the charge −4, as two oxide ions. The first starts lay within about 3.5 Å of the chosen O, and were followed wherever they relaxed to. No dispersion correction was added, which would lower a molecule's energy in the film. Its turning and rattling are treated as harmonic vibrations, which is crude in a wide void. A formation energy has the Fermi level at the same method's conduction edge, counts O from ½O₂ at rest, and has Kumagai and Oba's correction for a charge's images. A level (q/q′) is the Fermi level at which those charges' lowest forms tie. Unless they say otherwise, levels are counted from the same method's conduction edge in the perfect cell, with its atoms at rest, so a positive one is in the band. The valence edge is that cell's highest filled level, and a level under it means that the holes would rather be in the band. Two charges' forms may lie at different places, and what is calculated from both then includes the energy of that move. A site that has no such form, as one that traps nothing, has no value. Two sites that lead to one form count once. The methods share their sites, so they can agree on a difference that is only the sites' scatter. At 30 sites of ten such defects in three compositions, r²SCAN's search was repeated with up to twice the starts and other random shakes. Of their 55 forms, 51 kept their energy within 0.05 eV. The other four differed by 0.3 to 0.5 eV (20 to 35% of r²SCAN's mean gap), two each way, so a search can miss a lower form. In cells four times as large, relaxed again in r²SCAN at the lower cutoff and with no new search, 55 formation energies moved by 0.13 eV, and 39 levels by 0.12 (root mean squares; both about 9% of that gap). Those of charged added O, of two holes and of two trapped electrons moved by up to 0.5. At the same structures, 16 r²SCAN levels differed in VASP by 0.04 eV, and 47 formation energies by 0.08 (root mean squares; 3 and 6% of that gap). From each method's conduction edge, 27 two-electron levels of added O, and of N, F or Cl in an O's place, lay on average 0.60 eV higher in r²SCAN than in the RPA with G₀W₀'s edge, and 0.42 higher in HSE06 (20 and 14% of G₀W₀'s gap). DD-PBE0's and HISS's differed from the RPA's by 2 and 4% of it (root mean squares). No energy or level of this defect in an amorphous film was compared with a measurement, so those and their trends with composition are unchecked. We found no sound measured energy of a peroxide of In, Ga or Zn. In crystals, the enthalpies of making Li₂O₂, SrO₂ and BaO₂ from their metals' oxides and O₂ were compared with measured ones, at 298 K and with r²SCAN's harmonic modes. HSE06's were too high by 0.29 eV for each added O (a root mean square; 49% of their size), which misses our bar of 0.2 eV, DD-PBE0's by 49%, HISS's by 41% and r²SCAN's by 27%. HSE06's changes between metals were off by 17% of the measured changes, within our bar of 50%. HSE06's gap of amorphous InGaZnO₄ is 21% under measured ones, and DD-PBE0's and HISS's are 8 to 9% over."], "members": [{"member": "In:Ga:Zn = 2:1:1, cooled at 10 K/ps", "note": "Over 8 of 8 sites, with a standard error of about 0.14. Hops were searched at 8 sites, which lets a form settle lower.", "r²SCAN": -0.33, "HSE06": -0.42, "DD-PBE0": -0.78, "HISS": -0.79, "HSE06, relaxed": -0.46}, {"member": "In:Ga:Zn = 1:2:1, cooled at 10 K/ps", "note": "Over 8 of 8 sites, with a standard error of about 0.09. Hops were searched at 8 sites, which lets a form settle lower.", "r²SCAN": -0.29, "HSE06": -0.47, "DD-PBE0": -0.92, "HISS": -0.92, "HSE06, relaxed": -0.51}], "agreement": {"margin": 0.2, "all methods": {"on_each_member's_sign": {"agree": 2, "disagree": 0}, "on_each_pair's_order": {"agree": 0, "disagree": 0, "too_close_to_tell": 1}}, "HSE06 against r²SCAN": {"on_each_member's_sign": {"agree": 2, "disagree": 0}, "on_each_pair's_order": {"agree": 0, "disagree": 0, "too_close_to_tell": 1}, "mean_difference": -0.135, "mean_absolute_difference_as_percent_of_the_mean_size": 43.5, "mean_absolute_difference_in_changes_between_members_as_percent_of_their_mean_size": null}, "DD-PBE0 against r²SCAN": {"on_each_member's_sign": {"agree": 2, "disagree": 0}, "on_each_pair's_order": {"agree": 0, "disagree": 0, "too_close_to_tell": 1}, "mean_difference": -0.54, "mean_absolute_difference_as_percent_of_the_mean_size": 174.2, "mean_absolute_difference_in_changes_between_members_as_percent_of_their_mean_size": null}, "HISS against r²SCAN": {"on_each_member's_sign": {"agree": 2, "disagree": 0}, "on_each_pair's_order": {"agree": 0, "disagree": 0, "too_close_to_tell": 1}, "mean_difference": -0.545, "mean_absolute_difference_as_percent_of_the_mean_size": 175.8, "mean_absolute_difference_in_changes_between_members_as_percent_of_their_mean_size": null}, "HSE06, relaxed against r²SCAN": {"on_each_member's_sign": {"agree": 2, "disagree": 0}, "on_each_pair's_order": {"agree": 0, "disagree": 0, "too_close_to_tell": 1}, "mean_difference": -0.175, "mean_absolute_difference_as_percent_of_the_mean_size": 56.5, "mean_absolute_difference_in_changes_between_members_as_percent_of_their_mean_size": null}}}, {"quantity": "the mean over sites of the correlation energy U, which is the second electron's level less the first's, in eV", "methods_and_checks": ["Plane-wave PAW DFT in our DFT code, in periodic amorphous cells of about 72 metal atoms that a learned potential quenched and r²SCAN relaxed. r²SCAN found the structures, and the hybrids are single points there. DD-PBE0 has 1/ε∞ of exact exchange, and HISS is a double range-separated hybrid. Each site is an O that was chosen beside its cell's widest void. \"HSE06, relaxed\" is no single point, but has each structure converged again in HSE06. At each charge DFT relaxed starting structures about the site. Where a first round of those gave a form of the wanted sort, with an even number of electrons, a learned potential proposed more. The lowest form of that sort was taken, which needn't be the lowest in the cell. Where hops were searched, it then settled, step by step, into any lower minimum that it reaches with its charge kept, either over less than 0.2 eV or, if that minimum is no hop away, by a way no higher than its lowest hop. The film wasn't annealed about it. The two added O stay bonded: as a molecule at 0, a superoxide at −1 and a peroxide at −2. Unlike other even forms, the molecule was relaxed with spin, as a triplet, and has to keep at least 1.4 of its spin of 2 on its own atoms. Two separate added O may lie lower, and so may the charge −4, as two oxide ions. The first starts lay within about 3.5 Å of the chosen O, and were followed wherever they relaxed to. No dispersion correction was added, which would lower a molecule's energy in the film. Its turning and rattling are treated as harmonic vibrations, which is crude in a wide void. A formation energy has the Fermi level at the same method's conduction edge, counts O from ½O₂ at rest, and has Kumagai and Oba's correction for a charge's images. A level (q/q′) is the Fermi level at which those charges' lowest forms tie. Unless they say otherwise, levels are counted from the same method's conduction edge in the perfect cell, with its atoms at rest, so a positive one is in the band. The valence edge is that cell's highest filled level, and a level under it means that the holes would rather be in the band. Two charges' forms may lie at different places, and what is calculated from both then includes the energy of that move. A site that has no such form, as one that traps nothing, has no value. Two sites that lead to one form count once. The methods share their sites, so they can agree on a difference that is only the sites' scatter. At 30 sites of ten such defects in three compositions, r²SCAN's search was repeated with up to twice the starts and other random shakes. Of their 55 forms, 51 kept their energy within 0.05 eV. The other four differed by 0.3 to 0.5 eV (20 to 35% of r²SCAN's mean gap), two each way, so a search can miss a lower form. In cells four times as large, relaxed again in r²SCAN at the lower cutoff and with no new search, 55 formation energies moved by 0.13 eV, and 39 levels by 0.12 (root mean squares; both about 9% of that gap). Those of charged added O, of two holes and of two trapped electrons moved by up to 0.5. At the same structures, 16 r²SCAN levels differed in VASP by 0.04 eV, and 47 formation energies by 0.08 (root mean squares; 3 and 6% of that gap). From each method's conduction edge, 27 two-electron levels of added O, and of N, F or Cl in an O's place, lay on average 0.60 eV higher in r²SCAN than in the RPA with G₀W₀'s edge, and 0.42 higher in HSE06 (20 and 14% of G₀W₀'s gap). DD-PBE0's and HISS's differed from the RPA's by 2 and 4% of it (root mean squares). No energy or level of this defect in an amorphous film was compared with a measurement, so those and their trends with composition are unchecked. We found no sound measured energy of a peroxide of In, Ga or Zn. In crystals, the enthalpies of making Li₂O₂, SrO₂ and BaO₂ from their metals' oxides and O₂ were compared with measured ones, at 298 K and with r²SCAN's harmonic modes. HSE06's were too high by 0.29 eV for each added O (a root mean square; 49% of their size), which misses our bar of 0.2 eV, DD-PBE0's by 49%, HISS's by 41% and r²SCAN's by 27%. HSE06's changes between metals were off by 17% of the measured changes, within our bar of 50%. HSE06's gap of amorphous InGaZnO₄ is 21% under measured ones, and DD-PBE0's and HISS's are 8 to 9% over."], "members": [{"member": "In:Ga:Zn = 2:1:1, cooled at 10 K/ps", "note": "Over 8 of 8 sites, with a standard error of about 0.16. Hops were searched at 8 sites, which lets a form settle lower.", "r²SCAN": 0.04, "HSE06": 0.14, "DD-PBE0": 0.15, "HISS": 0.21, "HSE06, relaxed": 0.13}, {"member": "In:Ga:Zn = 1:2:1, cooled at 10 K/ps", "note": "Over 8 of 8 sites, with a standard error of about 0.15. Hops were searched at 8 sites, which lets a form settle lower.", "r²SCAN": 0.31, "HSE06": 0.37, "DD-PBE0": 0.37, "HISS": 0.34, "HSE06, relaxed": 0.36}], "agreement": {"margin": 0.23, "all methods": {"on_each_member's_sign": {"agree": 1, "disagree": 0, "too_close_to_tell": 1}, "on_each_pair's_order": {"agree": 0, "disagree": 0, "too_close_to_tell": 1}}, "HSE06 against r²SCAN": {"on_each_member's_sign": {"agree": 1, "disagree": 0, "too_close_to_tell": 1}, "on_each_pair's_order": {"agree": 0, "disagree": 0, "too_close_to_tell": 1}, "mean_difference": 0.08, "mean_absolute_difference_as_percent_of_the_mean_size": null, "mean_absolute_difference_in_changes_between_members_as_percent_of_their_mean_size": 14.8}, "DD-PBE0 against r²SCAN": {"on_each_member's_sign": {"agree": 1, "disagree": 0, "too_close_to_tell": 1}, "on_each_pair's_order": {"agree": 0, "disagree": 0, "too_close_to_tell": 1}, "mean_difference": 0.085, "mean_absolute_difference_as_percent_of_the_mean_size": null, "mean_absolute_difference_in_changes_between_members_as_percent_of_their_mean_size": 18.5}, "HISS against r²SCAN": {"on_each_member's_sign": {"agree": 1, "disagree": 0, "too_close_to_tell": 1}, "on_each_pair's_order": {"agree": 0, "disagree": 0, "too_close_to_tell": 1}, "mean_difference": 0.1, "mean_absolute_difference_as_percent_of_the_mean_size": null, "mean_absolute_difference_in_changes_between_members_as_percent_of_their_mean_size": 51.9}, "HSE06, relaxed against r²SCAN": {"on_each_member's_sign": {"agree": 1, "disagree": 0, "too_close_to_tell": 1}, "on_each_pair's_order": {"agree": 0, "disagree": 0, "too_close_to_tell": 1}, "mean_difference": 0.07, "mean_absolute_difference_as_percent_of_the_mean_size": null, "mean_absolute_difference_in_changes_between_members_as_percent_of_their_mean_size": 14.8}}}, {"quantity": "the mean over sites of the formation energy at charge 0, in eV", "methods_and_checks": ["Plane-wave PAW DFT in our DFT code, in periodic amorphous cells of about 72 metal atoms that a learned potential quenched and r²SCAN relaxed. r²SCAN found the structures, and the hybrids are single points there. DD-PBE0 has 1/ε∞ of exact exchange, and HISS is a double range-separated hybrid. Each site is an O that was chosen beside its cell's widest void. \"HSE06, relaxed\" is no single point, but has each structure converged again in HSE06. At each charge DFT relaxed starting structures about the site. Where a first round of those gave a form of the wanted sort, with an even number of electrons, a learned potential proposed more. The lowest form of that sort was taken, which needn't be the lowest in the cell. Where hops were searched, it then settled, step by step, into any lower minimum that it reaches with its charge kept, either over less than 0.2 eV or, if that minimum is no hop away, by a way no higher than its lowest hop. The film wasn't annealed about it. The two added O stay bonded: as a molecule at 0, a superoxide at −1 and a peroxide at −2. Unlike other even forms, the molecule was relaxed with spin, as a triplet, and has to keep at least 1.4 of its spin of 2 on its own atoms. Two separate added O may lie lower, and so may the charge −4, as two oxide ions. The first starts lay within about 3.5 Å of the chosen O, and were followed wherever they relaxed to. No dispersion correction was added, which would lower a molecule's energy in the film. Its turning and rattling are treated as harmonic vibrations, which is crude in a wide void. A formation energy has the Fermi level at the same method's conduction edge, counts O from ½O₂ at rest, and has Kumagai and Oba's correction for a charge's images. A level (q/q′) is the Fermi level at which those charges' lowest forms tie. Unless they say otherwise, levels are counted from the same method's conduction edge in the perfect cell, with its atoms at rest, so a positive one is in the band. The valence edge is that cell's highest filled level, and a level under it means that the holes would rather be in the band. Two charges' forms may lie at different places, and what is calculated from both then includes the energy of that move. A site that has no such form, as one that traps nothing, has no value. Two sites that lead to one form count once. The methods share their sites, so they can agree on a difference that is only the sites' scatter. At 30 sites of ten such defects in three compositions, r²SCAN's search was repeated with up to twice the starts and other random shakes. Of their 55 forms, 51 kept their energy within 0.05 eV. The other four differed by 0.3 to 0.5 eV (20 to 35% of r²SCAN's mean gap), two each way, so a search can miss a lower form. In cells four times as large, relaxed again in r²SCAN at the lower cutoff and with no new search, 55 formation energies moved by 0.13 eV, and 39 levels by 0.12 (root mean squares; both about 9% of that gap). Those of charged added O, of two holes and of two trapped electrons moved by up to 0.5. At the same structures, 16 r²SCAN levels differed in VASP by 0.04 eV, and 47 formation energies by 0.08 (root mean squares; 3 and 6% of that gap). From each method's conduction edge, 27 two-electron levels of added O, and of N, F or Cl in an O's place, lay on average 0.60 eV higher in r²SCAN than in the RPA with G₀W₀'s edge, and 0.42 higher in HSE06 (20 and 14% of G₀W₀'s gap). DD-PBE0's and HISS's differed from the RPA's by 2 and 4% of it (root mean squares). No energy or level of this defect in an amorphous film was compared with a measurement, so those and their trends with composition are unchecked. We found no sound measured energy of a peroxide of In, Ga or Zn. In crystals, the enthalpies of making Li₂O₂, SrO₂ and BaO₂ from their metals' oxides and O₂ were compared with measured ones, at 298 K and with r²SCAN's harmonic modes. HSE06's were too high by 0.29 eV for each added O (a root mean square; 49% of their size), which misses our bar of 0.2 eV, DD-PBE0's by 49%, HISS's by 41% and r²SCAN's by 27%. HSE06's changes between metals were off by 17% of the measured changes, within our bar of 50%. HSE06's gap of amorphous InGaZnO₄ is 21% under measured ones, and DD-PBE0's and HISS's are 8 to 9% over."], "members": [{"member": "In:Ga:Zn = 2:1:1, cooled at 10 K/ps", "note": "Over 8 of 8 sites, with a standard error of about 0.18. Hops were searched at 8 sites, which lets a form settle lower.", "r²SCAN": 0.62, "HSE06": 1.06, "DD-PBE0": 1.04, "HISS": 0.97, "HSE06, relaxed": 1.04}, {"member": "In:Ga:Zn = 1:2:1, cooled at 10 K/ps", "note": "Over 8 of 8 sites, with a standard error of about 0.11. Hops were searched at 8 sites, which lets a form settle lower.", "r²SCAN": 0.47, "HSE06": 0.9, "DD-PBE0": 0.87, "HISS": 0.8, "HSE06, relaxed": 0.88}], "agreement": {"margin": 0.25, "all methods": {"on_each_member's_sign": {"agree": 2, "disagree": 0}, "on_each_pair's_order": {"agree": 0, "disagree": 0, "too_close_to_tell": 1}}, "HSE06 against r²SCAN": {"on_each_member's_sign": {"agree": 2, "disagree": 0}, "on_each_pair's_order": {"agree": 0, "disagree": 0, "too_close_to_tell": 1}, "mean_difference": 0.435, "mean_absolute_difference_as_percent_of_the_mean_size": 79.8, "mean_absolute_difference_in_changes_between_members_as_percent_of_their_mean_size": null}, "DD-PBE0 against r²SCAN": {"on_each_member's_sign": {"agree": 2, "disagree": 0}, "on_each_pair's_order": {"agree": 0, "disagree": 0, "too_close_to_tell": 1}, "mean_difference": 0.41, "mean_absolute_difference_as_percent_of_the_mean_size": 75.2, "mean_absolute_difference_in_changes_between_members_as_percent_of_their_mean_size": null}, "HISS against r²SCAN": {"on_each_member's_sign": {"agree": 2, "disagree": 0}, "on_each_pair's_order": {"agree": 0, "disagree": 0, "too_close_to_tell": 1}, "mean_difference": 0.34, "mean_absolute_difference_as_percent_of_the_mean_size": 62.4, "mean_absolute_difference_in_changes_between_members_as_percent_of_their_mean_size": null}, "HSE06, relaxed against r²SCAN": {"on_each_member's_sign": {"agree": 2, "disagree": 0}, "on_each_pair's_order": {"agree": 0, "disagree": 0, "too_close_to_tell": 1}, "mean_difference": 0.415, "mean_absolute_difference_as_percent_of_the_mean_size": 76.1, "mean_absolute_difference_in_changes_between_members_as_percent_of_their_mean_size": null}}}, {"quantity": "the mean over sites of the formation energy at charge −1, in eV", "methods_and_checks": ["Plane-wave PAW DFT in our DFT code, in periodic amorphous cells of about 72 metal atoms that a learned potential quenched and r²SCAN relaxed. r²SCAN found the structures, and the hybrids are single points there. DD-PBE0 has 1/ε∞ of exact exchange, and HISS is a double range-separated hybrid. Each site is an O that was chosen beside its cell's widest void. \"HSE06, relaxed\" is no single point, but has each structure converged again in HSE06. At each charge DFT relaxed starting structures about the site. Where a first round of those gave a form of the wanted sort, with an even number of electrons, a learned potential proposed more. The lowest form of that sort was taken, which needn't be the lowest in the cell. Where hops were searched, it then settled, step by step, into any lower minimum that it reaches with its charge kept, either over less than 0.2 eV or, if that minimum is no hop away, by a way no higher than its lowest hop. The film wasn't annealed about it. The two added O stay bonded: as a molecule at 0, a superoxide at −1 and a peroxide at −2. Unlike other even forms, the molecule was relaxed with spin, as a triplet, and has to keep at least 1.4 of its spin of 2 on its own atoms. Two separate added O may lie lower, and so may the charge −4, as two oxide ions. The first starts lay within about 3.5 Å of the chosen O, and were followed wherever they relaxed to. No dispersion correction was added, which would lower a molecule's energy in the film. Its turning and rattling are treated as harmonic vibrations, which is crude in a wide void. A formation energy has the Fermi level at the same method's conduction edge, counts O from ½O₂ at rest, and has Kumagai and Oba's correction for a charge's images. A level (q/q′) is the Fermi level at which those charges' lowest forms tie. Unless they say otherwise, levels are counted from the same method's conduction edge in the perfect cell, with its atoms at rest, so a positive one is in the band. The valence edge is that cell's highest filled level, and a level under it means that the holes would rather be in the band. Two charges' forms may lie at different places, and what is calculated from both then includes the energy of that move. A site that has no such form, as one that traps nothing, has no value. Two sites that lead to one form count once. The methods share their sites, so they can agree on a difference that is only the sites' scatter. At 30 sites of ten such defects in three compositions, r²SCAN's search was repeated with up to twice the starts and other random shakes. Of their 55 forms, 51 kept their energy within 0.05 eV. The other four differed by 0.3 to 0.5 eV (20 to 35% of r²SCAN's mean gap), two each way, so a search can miss a lower form. In cells four times as large, relaxed again in r²SCAN at the lower cutoff and with no new search, 55 formation energies moved by 0.13 eV, and 39 levels by 0.12 (root mean squares; both about 9% of that gap). Those of charged added O, of two holes and of two trapped electrons moved by up to 0.5. At the same structures, 16 r²SCAN levels differed in VASP by 0.04 eV, and 47 formation energies by 0.08 (root mean squares; 3 and 6% of that gap). From each method's conduction edge, 27 two-electron levels of added O, and of N, F or Cl in an O's place, lay on average 0.60 eV higher in r²SCAN than in the RPA with G₀W₀'s edge, and 0.42 higher in HSE06 (20 and 14% of G₀W₀'s gap). DD-PBE0's and HISS's differed from the RPA's by 2 and 4% of it (root mean squares). No energy or level of this defect in an amorphous film was compared with a measurement, so those and their trends with composition are unchecked. We found no sound measured energy of a peroxide of In, Ga or Zn. In crystals, the enthalpies of making Li₂O₂, SrO₂ and BaO₂ from their metals' oxides and O₂ were compared with measured ones, at 298 K and with r²SCAN's harmonic modes. HSE06's were too high by 0.29 eV for each added O (a root mean square; 49% of their size), which misses our bar of 0.2 eV, DD-PBE0's by 49%, HISS's by 41% and r²SCAN's by 27%. HSE06's changes between metals were off by 17% of the measured changes, within our bar of 50%. HSE06's gap of amorphous InGaZnO₄ is 21% under measured ones, and DD-PBE0's and HISS's are 8 to 9% over."], "members": [{"member": "In:Ga:Zn = 2:1:1, cooled at 10 K/ps", "note": "Over 8 of 8 sites, with a standard error of about 0.11. Hops were searched at 8 sites, which lets a form settle lower.", "r²SCAN": 0.24, "HSE06": 0.5, "DD-PBE0": 0.11, "HISS": -0.04, "HSE06, relaxed": 0.45}, {"member": "In:Ga:Zn = 1:2:1, cooled at 10 K/ps", "note": "Over 8 of 8 sites, with a standard error of about 0.12. Hops were searched at 8 sites, which lets a form settle lower.", "r²SCAN": -0.13, "HSE06": 0.06, "DD-PBE0": -0.42, "HISS": -0.46, "HSE06, relaxed": 0.01}], "agreement": {"margin": 0.17, "all methods": {"on_each_member's_sign": {"agree": 0, "disagree": 0, "too_close_to_tell": 2}, "on_each_pair's_order": {"agree": 1, "disagree": 0}}, "HSE06 against r²SCAN": {"on_each_member's_sign": {"agree": 1, "disagree": 0, "too_close_to_tell": 1}, "on_each_pair's_order": {"agree": 1, "disagree": 0}, "mean_difference": 0.225, "mean_absolute_difference_as_percent_of_the_mean_size": 121.6, "mean_absolute_difference_in_changes_between_members_as_percent_of_their_mean_size": 18.9}, "DD-PBE0 against r²SCAN": {"on_each_member's_sign": {"agree": 0, "disagree": 0, "too_close_to_tell": 2}, "on_each_pair's_order": {"agree": 1, "disagree": 0}, "mean_difference": -0.21, "mean_absolute_difference_as_percent_of_the_mean_size": 113.5, "mean_absolute_difference_in_changes_between_members_as_percent_of_their_mean_size": 43.2}, "HISS against r²SCAN": {"on_each_member's_sign": {"agree": 0, "disagree": 0, "too_close_to_tell": 2}, "on_each_pair's_order": {"agree": 1, "disagree": 0}, "mean_difference": -0.305, "mean_absolute_difference_as_percent_of_the_mean_size": 164.9, "mean_absolute_difference_in_changes_between_members_as_percent_of_their_mean_size": 13.5}, "HSE06, relaxed against r²SCAN": {"on_each_member's_sign": {"agree": 1, "disagree": 0, "too_close_to_tell": 1}, "on_each_pair's_order": {"agree": 1, "disagree": 0}, "mean_difference": 0.175, "mean_absolute_difference_as_percent_of_the_mean_size": 94.6, "mean_absolute_difference_in_changes_between_members_as_percent_of_their_mean_size": 18.9}}}, {"quantity": "the mean over sites of the formation energy at charge −2, in eV", "methods_and_checks": ["Plane-wave PAW DFT in our DFT code, in periodic amorphous cells of about 72 metal atoms that a learned potential quenched and r²SCAN relaxed. r²SCAN found the structures, and the hybrids are single points there. DD-PBE0 has 1/ε∞ of exact exchange, and HISS is a double range-separated hybrid. Each site is an O that was chosen beside its cell's widest void. \"HSE06, relaxed\" is no single point, but has each structure converged again in HSE06. At each charge DFT relaxed starting structures about the site. Where a first round of those gave a form of the wanted sort, with an even number of electrons, a learned potential proposed more. The lowest form of that sort was taken, which needn't be the lowest in the cell. Where hops were searched, it then settled, step by step, into any lower minimum that it reaches with its charge kept, either over less than 0.2 eV or, if that minimum is no hop away, by a way no higher than its lowest hop. The film wasn't annealed about it. The two added O stay bonded: as a molecule at 0, a superoxide at −1 and a peroxide at −2. Unlike other even forms, the molecule was relaxed with spin, as a triplet, and has to keep at least 1.4 of its spin of 2 on its own atoms. Two separate added O may lie lower, and so may the charge −4, as two oxide ions. The first starts lay within about 3.5 Å of the chosen O, and were followed wherever they relaxed to. No dispersion correction was added, which would lower a molecule's energy in the film. Its turning and rattling are treated as harmonic vibrations, which is crude in a wide void. A formation energy has the Fermi level at the same method's conduction edge, counts O from ½O₂ at rest, and has Kumagai and Oba's correction for a charge's images. A level (q/q′) is the Fermi level at which those charges' lowest forms tie. Unless they say otherwise, levels are counted from the same method's conduction edge in the perfect cell, with its atoms at rest, so a positive one is in the band. The valence edge is that cell's highest filled level, and a level under it means that the holes would rather be in the band. Two charges' forms may lie at different places, and what is calculated from both then includes the energy of that move. A site that has no such form, as one that traps nothing, has no value. Two sites that lead to one form count once. The methods share their sites, so they can agree on a difference that is only the sites' scatter. At 30 sites of ten such defects in three compositions, r²SCAN's search was repeated with up to twice the starts and other random shakes. Of their 55 forms, 51 kept their energy within 0.05 eV. The other four differed by 0.3 to 0.5 eV (20 to 35% of r²SCAN's mean gap), two each way, so a search can miss a lower form. In cells four times as large, relaxed again in r²SCAN at the lower cutoff and with no new search, 55 formation energies moved by 0.13 eV, and 39 levels by 0.12 (root mean squares; both about 9% of that gap). Those of charged added O, of two holes and of two trapped electrons moved by up to 0.5. At the same structures, 16 r²SCAN levels differed in VASP by 0.04 eV, and 47 formation energies by 0.08 (root mean squares; 3 and 6% of that gap). From each method's conduction edge, 27 two-electron levels of added O, and of N, F or Cl in an O's place, lay on average 0.60 eV higher in r²SCAN than in the RPA with G₀W₀'s edge, and 0.42 higher in HSE06 (20 and 14% of G₀W₀'s gap). DD-PBE0's and HISS's differed from the RPA's by 2 and 4% of it (root mean squares). No energy or level of this defect in an amorphous film was compared with a measurement, so those and their trends with composition are unchecked. We found no sound measured energy of a peroxide of In, Ga or Zn. In crystals, the enthalpies of making Li₂O₂, SrO₂ and BaO₂ from their metals' oxides and O₂ were compared with measured ones, at 298 K and with r²SCAN's harmonic modes. HSE06's were too high by 0.29 eV for each added O (a root mean square; 49% of their size), which misses our bar of 0.2 eV, DD-PBE0's by 49%, HISS's by 41% and r²SCAN's by 27%. HSE06's changes between metals were off by 17% of the measured changes, within our bar of 50%. HSE06's gap of amorphous InGaZnO₄ is 21% under measured ones, and DD-PBE0's and HISS's are 8 to 9% over."], "members": [{"member": "In:Ga:Zn = 2:1:1, cooled at 10 K/ps", "note": "Over 8 of 8 sites, with a standard error of about 0.12. Hops were searched at 8 sites, which lets a form settle lower.", "r²SCAN": -0.09, "HSE06": 0.08, "DD-PBE0": -0.67, "HISS": -0.83, "HSE06, relaxed": -0.01}, {"member": "In:Ga:Zn = 1:2:1, cooled at 10 K/ps", "note": "Over 8 of 8 sites, with a standard error of about 0.15. Hops were searched at 8 sites, which lets a form settle lower.", "r²SCAN": -0.42, "HSE06": -0.41, "DD-PBE0": -1.34, "HISS": -1.38, "HSE06, relaxed": -0.5}], "agreement": {"margin": 0.21, "all methods": {"on_each_member's_sign": {"agree": 1, "disagree": 0, "too_close_to_tell": 1}, "on_each_pair's_order": {"agree": 1, "disagree": 0}}, "HSE06 against r²SCAN": {"on_each_member's_sign": {"agree": 1, "disagree": 0, "too_close_to_tell": 1}, "on_each_pair's_order": {"agree": 1, "disagree": 0}, "mean_difference": 0.09, "mean_absolute_difference_as_percent_of_the_mean_size": 35.3, "mean_absolute_difference_in_changes_between_members_as_percent_of_their_mean_size": 48.5}, "DD-PBE0 against r²SCAN": {"on_each_member's_sign": {"agree": 1, "disagree": 0, "too_close_to_tell": 1}, "on_each_pair's_order": {"agree": 1, "disagree": 0}, "mean_difference": -0.75, "mean_absolute_difference_as_percent_of_the_mean_size": 294.1, "mean_absolute_difference_in_changes_between_members_as_percent_of_their_mean_size": 103.0}, "HISS against r²SCAN": {"on_each_member's_sign": {"agree": 1, "disagree": 0, "too_close_to_tell": 1}, "on_each_pair's_order": {"agree": 1, "disagree": 0}, "mean_difference": -0.85, "mean_absolute_difference_as_percent_of_the_mean_size": 333.3, "mean_absolute_difference_in_changes_between_members_as_percent_of_their_mean_size": 66.7}, "HSE06, relaxed against r²SCAN": {"on_each_member's_sign": {"agree": 1, "disagree": 0, "too_close_to_tell": 1}, "on_each_pair's_order": {"agree": 1, "disagree": 0}, "mean_difference": 0.0, "mean_absolute_difference_as_percent_of_the_mean_size": 31.4, "mean_absolute_difference_in_changes_between_members_as_percent_of_their_mean_size": 48.5}}}]}